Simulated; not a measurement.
{"formula": "Y2O3", "space_group": "P-3m1", "property": "electronic permittivity and Born charges", "method": {"name": "HSE06 perturbation theory, with the ions held, on the structure from r²SCAN", "program": "dft", "known_error": "In our tests of HSE06 on 19 crystals without moments, the electronic permittivity was typically 2% from the measured one, and at worst 35% too low."}, "notes": ["The indices and the reflectance, at normal incidence, hold well below the gap and above the vibrations, and the polarisability is by Clausius and Mossotti's relation. A single permittivity is a mean over directions, and the single index and the reflectance follow from the mean electronic permittivity. The principal indices are listed lowest first, and the birefringence is their spread.", "Tensors have x along a and y in the plane of a and b, and a Born tensor is that of the atom at its site's listed position, with a row for each direction of the field. An element's sites are numbered in the structure's order.", "The structure's stability wasn't tested in HSE06.", "The remaining notes are on the crystal's structure and ground state.", "The gap in r²SCAN is typically 20 to 30% too narrow, by our tests."], "caution": "The crystal's structure or ground state is in some doubt; see the notes after the results.", "values": {"electronic_permittivity": 3.9, "refractive_index": 1.98, "principal_refractive_indices": [1.943, 1.992, 1.992], "birefringence": 0.048, "reflectance_below_the_gap": 0.108, "electronic_polarisability_Å3_per_formula_unit": 7.94, "electronic_permittivity_tensor": [[3.97, 0, 0], [0, 3.97, 0], [0, 0, 3.78]], "born_charges_e": [{"site": "Y", "mean": 3.69, "tensor": [[3.81, 0, 0], [0, 3.81, 0], [0, 0, 3.46]]}, {"site": "O1", "mean": -2.44, "tensor": [[-2.49, 0, 0], [0, -2.49, 0], [0, 0, -2.34]]}, {"site": "O2", "mean": -2.47, "tensor": [[-2.56, 0, 0], [0, -2.56, 0], [0, 0, -2.29]]}]}, "measured": ["Measured on Y2O3 (Ia-3): electronic permittivity 3.7 (square of refractive index).", "Measured on Y2O3 (Ia-3): electronic permittivity 3.64.", "Measured on Y2O3 (bixbyite, Ia-3): refractive index 1.91 (at 589 nm).", "Measured on Y2O3 (Ia-3): refractive index 1.87 (at 5000 nm).", "Measured on Y2O3 (Ia-3): refractive index 1.92 (mean index)."], "structure": {"cell": {"a": 3.655, "c": 5.847}, "sites": [["Y", "2d", "1/3", "2/3", 0.2492], ["O", "1a", 0, 0, 0], ["O", "2d", "1/3", "2/3", 0.6467]], "relaxed_in": "r²SCAN", "starting_structure": "a calculated one from the Open Quantum Materials Database"}, "ground_state": {"method": "r²SCAN", "program": "dft", "energy_above_hull_meV_per_atom": 55, "magnetic_order": "none"}, "notes_on_the_results": {"notes": ["The remaining notes are on the crystal's structure and ground state.", "The crystal lies 55 meV per atom above another structure of this formula, a measured one (COD 1513300) in space group Ia-3."]}, "run_times": {"this_property": ["HSE06 single point (5 atoms, 48 k-points): 7 s on 16 vCPUs (AMD EPYC).", "HSE06 DFPT permittivity and Born charges with their ground state (5 atoms, 48 k-points, 4×4×4 k-mesh for the field's response in a reduced basis, 32-point k-mesh for the exact exchange in that response): 3.7 min on 16 vCPUs (AMD EPYC).", "Together these used 61 vCPU-minutes."]}}